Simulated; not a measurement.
{"formula": "PaTi4S8", "space_group": "R-3m", "property": "magnetic ground state among collinear orders", "method": {"name": "r²SCAN", "program": "dft", "known_error": "On metals with no moment on V to Ni or in an f shell in our tests, it told rightly whether a magnet has a net moment or is an antiferromagnet in 4 of 7, gave moments to 7 of 18 that have no magnetic order, and made weak magnets' moments several times too large. Its competing phases and elements may have used any of our builds. Put on one zero, their energies agreed within 0.13 meV per atom in nine of ten, but about one magnetic run in fifty ended in another state."}, "notes": ["The moments are spins alone, and a site's is that within a sphere whose radius is about 0.4 of its atom's shortest bond.", "A label such as Ti1 counts that element's sites, in the structure's order.", "The values with spin–orbit coupling rest on a further run, with no atom moved and the spins started along c. All the others leave it out.", "The polarisation is averaged over about 0.1 eV.", "Few compounds of Pa have been made, so a missing competing phase is likelier than usual.", "Without a U, r²SCAN can turn an insulating sulfide or selenide with moments into a metal, as r²SCAN did GaV₄S₈ in our tests, though most such metals had no gap in HSE06 either."], "caution": "Some of these results are doubtful; see the notes after them.", "structure": {"cell": {"a": 6.972, "c": 18.543}, "sites": [["Pa", "3a", 0, 0, 0], ["Ti", "3b", 0, 0, 0.5], ["Ti", "9d", 0.5, 0, 0.5], ["S", "6c", 0, 0, 0.2401], ["S", "18h", 0.1621, 0.8379, 0.5778]], "relaxed_in": "r²SCAN", "starting_structure": "a calculated one from the Alexandria database"}, "values": {"magnetic_order": "ferrimagnetic", "kind_of_order_is_decided_in_this_method": false, "net_moment_μB_per_formula_unit": 1.04, "magnetisation_T": 0.046, "site_moments_μB": {"Pa": 0.2, "Ti1": -0.4, "Ti2": 0.35}, "spin_polarisation_at_fermi_level_percent": 8, "with_spin_orbit": {"sizes_of_spin_moments_μB": {"Pa": 0.21, "Ti": 0.39}, "net_spin_moment_μB_per_formula_unit": 1.28}, "without_it_on_the_same_k_points": {"sizes_of_spin_moments_μB": {"Pa": 0.26, "Ti": 0.39}, "net_spin_moment_μB_per_formula_unit": 1.34}, "list_of_orders": [{"order": "the ground state's order (spins opposed in all of the Ti1–Ti2 pairs at 3.49 Å, all of the Pa–Ti1 pairs at 5.07 Å and none of the Ti2–Ti2 pairs at 6.97 Å)", "energy_meV_per_magnetic_atom": 0}, {"order": "spins opposed in 2/3 of the Ti1–Ti2 pairs at 3.49 Å and none of the Ti2–Ti2 pairs at 6.97 Å (0.1 μB on Pa)", "energy_meV_per_magnetic_atom": 3.7}, {"order": "spins opposed in all of the Ti1–Ti2 pairs at 3.49 Å and none of the Ti2–Ti2 pairs at 6.97 Å (no moment on Pa)", "energy_meV_per_magnetic_atom": 4.6}]}, "ground_state": {"method": "r²SCAN", "program": "dft", "energy_above_hull_meV_per_atom": 3}, "notes_on_the_results": {"notes": ["By their coarse meshes of k-points, the list's energies can be several meV off.", "The magnetic order is undecided, since the lowest states are too close to rank with confidence. One of them has a net moment of 0.4 μB per formula unit, and the values are for another. Spins are opposed in all of the Ti1–Ti2 pairs at 3.49 Å and in none of the Ti2–Ti2 pairs at 3.49 Å. The pairs that S bridges at over 140° are Pa–S–Ti at 5.07 Å (178°), all opposed. DFT often gives a metal weak moments that the real one lacks, so this one's may not be real.", "This is the lowest state found from 11 collinear starts. The list's distances and energies, per Ti, are from rougher runs with fewer k-points, on the structure relaxed from parallel spins. Some spins of a parallel start turned over by themselves, so there is no relaxed parallel state to compare with. The list leaves out further states, from +8.5 up."]}}